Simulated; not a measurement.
{"formula": "HgFeNpO6", "space_group": "P4_2nm", "property": "effective masses", "method": {"name": "r²SCAN+U without spin–orbit coupling or phonons, as the bare bands' conductivity masses, averaged over each edge's carriers at 300 K", "program": "The DFT code and BoltzTraP2 26.3.1", "known_error": "We have no test on magnets or on bands as narrow as its electrons', whose masses depend strongly on the functional and the U, and whose real carriers often hop as small polarons."}, "notes": ["A carrier's mass is the harmonic mean over directions.", "The distance to the next band is the least at one k-point, among the states within 0.1 eV of the edge.", "The moments are held in their order, which a real crystal may have lost at 300 K. Another order, even of nearly the same energy, can halve or double a heavy mass.", "Values are capped at 50 mₑ. A heavier mass is only rough, and the interpolation's noise can make it far too light.", "These masses can depend strongly on the U, and with the same U two codes differed by a quarter in one of our tests. Real carriers in such a crystal may hop as small polarons, which are left out.", "In reality an actinide's 5f bands are much changed by spin–orbit coupling and by correlation, which are left out, so the figures for any edge that is made of them are only a rough guide.", "The remaining notes are on the crystal's structure and ground state.", "The ground state's band edges weren't searched for again with spin–orbit coupling, so its gap with that may be too wide. The ground state's two gaps alone don't show whether spin–orbit coupling has inverted the bands.", "In our tests on oxides, the gap in r²SCAN with a U missed measured ones by 0.5 eV on average, and was about as often too wide as too narrow.", "With spin–orbit coupling a gap in r²SCAN+U is usually too narrow, unless the bands are inverted, so it needn't be nearer the real one than the gap without.", "r²SCAN+U can choose the wrong magnetic order, or give one to a crystal that really has none."], "caution": "Some of these results are doubtful; see the notes after them.", "structure": {"cell": {"a": 4.878, "c": 9.849}, "sites": [["Hg", "2a", 0, 0, 0], ["Fe", "2a", 0, 0, 0.3396], ["Np", "2a", 0, 0, 0.6712], ["O", "4c", 0.1797, 0.1797, 0.5018], ["O", "4c", 0.2167, 0.2167, 0.1882], ["O", "4c", 0.2175, 0.2175, 0.8123]], "relaxed_in": "r²SCAN+U (U = 2.5 eV on Fe)", "starting_structure": "a calculated one from the Alexandria database"}, "values": {"electron_mass_mₑ": "over 50", "electron_masses_by_direction_mₑ": {"in the ab plane": "over 50", "along c": "over 50"}, "electron_density_of_states_mass_mₑ": 44, "effective_density_of_conduction_states_at_300_K_per_cm3": 7.3e+21, "distance_to_the_next_conduction_band_of_its_spin_eV": 0.0, "hole_mass_mₑ": 3.0, "hole_masses_by_direction_mₑ": {"in the ab plane": 5.6, "along c": 1.5}, "hole_density_of_states_mass_mₑ": 4.3, "effective_density_of_valence_states_at_300_K_per_cm3": 2.2e+20, "distance_to_the_next_valence_band_of_its_spin_eV": 0.23}, "ground_state": {"method": "r²SCAN+U", "program": "dft", "energy_above_hull_meV_per_atom": 115, "magnetic_order": "antiferromagnetic"}, "notes_on_the_results": {"notes": ["Electrons: 190 mₑ in the ab plane and 5400 along c, with a harmonic mean of 280. Their density-of-states mass, with all bands and valleys, is 43.9 mₑ. At the edge's own wavevector, the next band of its spin lies 0.02 eV higher. Among the states within 0.1 eV of the edge, that vertical distance falls to zero.", "The gap of these bands, 0.66 eV, is well under HSE06's, 2.04, but HSE06 can overstate the gaps of such compounds, so either may be the nearer.", "The magnetic cell is twice as large as the crystal's primitive cell. That folds the bands, so the next band can be the same one, brought from another wavevector."]}, "run_times": {"this_property": ["r²SCAN+U single point with band energies, 8 runs (36 atoms, 100 k-points, spin-polarised): from 27 s (bands at 1 k-point) to 12 min (bands at 160 k-points) on 16 vCPUs, summing to 33 min.", "BoltzTraP2, band interpolation and Boltzmann transport (36 atoms, 20 bands, 185 irreducible k-points): 6 s on 4 vCPUs (Intel Xeon).", "Together these used 8.8 vCPU-hours."]}}